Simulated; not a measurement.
{"formula": "C10H10OS", "space_group": "P-1", "property": "orbital make-up of the electronic states", "method": {"name": "r²SCAN+rVV10, with Löwdin's projections of the states", "program": "our DFT code", "known_error": "In our tests on 61 crystals, our DFT code and VASP agreed within 0.05 eV on a centre and 1 point on a share nine times in ten, but another choice of orbitals often changes a share by 10 to 60% of itself, and typically moves a centre by 0.1 eV, or by 0.3 for an early metal's d and 0.7 for a metal's p."}, "notes": ["Our DFT code projects the states on free atoms' orbitals, made orthogonal by Löwdin's method, and our own script averages over energy, so counts and shares are approximate.", "A shell's centre is the mean energy of the middle 80% of its filled states, over all its element's atoms, and its marks are the means around their 10% and 90% points. Its count includes its share of the bonds, so a formally empty shell has one too.", "What a shell has below the lowest energy that is counted, as in the 2s bands of N, O and F, is left out, so its count can be short.", "Energies are from the valence-band top, and states are counted down to −12 eV. A shell may have gaps between its marks, so its centre is a mean and needn't be a level. Weight in a distant band can pull a mark far out, and the centre too.", "The shares of the highest filled and the lowest empty state are means over any states that are degenerate with them. Those within 0.3 eV can differ, since a flatter band nearby can outweigh that state.", "The rest of the states lies in shells that aren't named, such as most elements' outer s, or in no orbital, as between the atoms.", "The remaining notes are on the crystal's structure and ground state.", "In a crystal of molecules, the gap in r²SCAN+rVV10 was typically 35 to 45% narrower than by G₀W₀ in our tests."], "structure": {"cell": {"a": 6.618, "b": 7.764, "c": 8.409, "alpha": 92.55, "beta": 91.1, "gamma": 95.51}, "sites": [["C", "2i", 0.0205, 0.1345, 0.3315], ["C", "2i", 0.0696, -0.0004, 0.2296], ["C", "2i", 0.0817, 0.1303, 0.8205], ["C", "2i", 0.152, 0.7155, 0.0305], ["C", "2i", 0.1775, 0.8567, 0.6177], ["C", "2i", 0.2812, 0.1221, 0.771], ["C", "2i", 0.2888, 0.5202, 0.62], ["C", "2i", 0.3282, 0.9861, 0.6709], ["C", "2i", 0.4169, 0.3784, 0.1692], ["C", "2i", 0.4503, 0.5739, 0.7341], ["H", "2i", 0.1387, 0.234, 0.3716], ["H", "2i", 0.143, 0.5984, 0.954], ["H", "2i", 0.1474, 0.4778, 0.6781], ["H", "2i", 0.2065, 0.8266, 0.9625], ["H", "2i", 0.2244, 0.9965, 0.1911], ["H", "2i", 0.2543, 0.7019, 0.1317], ["H", "2i", 0.3288, 0.4114, 0.5435], ["H", "2i", 0.2973, 0.3392, 0.0841], ["H", "2i", 0.3965, 0.2247, 0.8102], ["H", "2i", 0.4827, 0.9805, 0.6321], ["O", "2i", 0.0498, 0.2696, 0.9164], ["S", "2i", 0.2379, 0.6894, 0.4822]], "relaxed_in": "r²SCAN+rVV10", "starting_structure": "a measured one from the Crystallography Open Database"}, "values": {"filled_shells": {"C 2p": {"electrons_per_atom": 2.9, "centre_eV": -4.61, "lower_mark_eV": -8.9, "upper_mark_eV": -1.0}, "H 1s": {"electrons_per_atom": 0.7, "centre_eV": -5.79, "lower_mark_eV": -9.4, "upper_mark_eV": -2.7}, "O 2p": {"electrons_per_atom": 4.1, "centre_eV": -4.6, "lower_mark_eV": -8.1, "upper_mark_eV": -1.1}, "S 3p": {"electrons_per_atom": 4.0, "centre_eV": -2.01, "lower_mark_eV": -6.1, "upper_mark_eV": -0.1}}, "shares_within_0.3_eV_of_the_valence_band_top_percent": {"S 3p": 45, "C 2p": 39, "O 2p": 11, "H 1s": 3, "the rest": 3}, "shares_within_0.3_eV_of_the_conduction_band_bottom_percent": {"C 2p": 81, "S 3p": 6, "O 2p": 2, "H 1s": 1, "the rest": 11}, "shares_of_the_highest_filled_state_percent": {"S 3p": 56, "C 2p": 34, "O 2p": 6, "H 1s": 2, "the rest": 2}, "shares_of_the_lowest_empty_state_percent": {"C 2p": 78, "S 3p": 7, "H 1s": 2, "O 2p": 1, "the rest": 12}}, "ground_state": {"method": "r²SCAN+rVV10", "program": "our DFT code", "energy_above_hull_meV_per_atom": 273, "magnetic_order": "none"}, "notes_on_the_results": {"notes": ["The remaining notes are on the crystal's structure and ground state.", "Its volume ends 8% smaller than in the measured structure from which it began. The calculation leaves out thermal and zero-point expansion."]}, "run_times": {"this_property": ["Our DFT code, r²SCAN+rVV10 single point with density of states (44 atoms, 48 k-points, 441-point k-mesh for the density of states): 2.1 min on 16 vCPUs (Intel Xeon)."]}}